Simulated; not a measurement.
{"formula": "Y7Pt2Se2", "space_group": "Imm2", "property": "surface energy and work function", "of": {"face": "(0 1 1)", "terminations": ["Y, with Y at 0.12 Å and Se at 0.37 Å beneath it as cut", "Y, with Y at 0.75 Å and Se at 1.01 Å beneath it as cut"]}, "method": {"name": "r²SCAN on a slab", "program": "dft", "known_error": "In our r²SCAN tests, work functions were 0.2 eV too low on average and up to 0.7 (37 faces of 16 crystals), and five elements' mean surface energies within 21% of measurement; compounds' are untested."}, "notes": ["The surface stress is rough: in our test on one face of a metal, it went from 0.8 to 1.9 N/m with the mesh and the thickness.", "The slab's two sides differ, so its energy and stress are their means, and any pair of numbers is in the order of the terminations.", "The slab is bare and stoichiometric. A learned potential (PET-OMat) chose its cut and starting positions, from which r²SCAN relaxed it, with its middle held. A reconstruction may have been missed, and no other thickness was tried.", "The values leave out spin–orbit coupling."], "structure": {"cell": {"a": 3.912, "b": 15.272, "c": 9.432}, "sites": [["Y", "2a", 0, 0, 0], ["Y", "4d", 0, 0.1219, 0.3999], ["Y", "4d", 0, 0.3164, 0.6095], ["Y", "4d", 0, 0.3651, 0.2506], ["Pt", "4d", 0, 0.2398, 0.9083], ["Se", "2a", 0, 0, 0.6476], ["Se", "2b", 0, 0.5, 0.7474]], "relaxed_in": "r²SCAN", "starting_structure": "a calculated one, made by putting other elements into a structure from the Materials Project or the Crystallography Open Database and relaxing it with the learned potential PET-OMat", "slab": {"atoms": 22, "thickness_A": 16.0, "surface_cell": {"a": 3.91, "b": 9.19, "gamma": 77.7}}}, "values": {"mean_surface_energy_J_per_m2": 0.79, "work_function_eV": [2.79, 2.66], "mean_tensile_surface_stress_averaged_over_directions_N_per_m": 1.5, "outer_atoms_move_out_from_slab_middle_A": [{"Y": -0.01}, {"Y": -0.02}]}, "ground_state": {"method": "r²SCAN", "program": "dft", "energy_above_hull_meV_per_atom": 18, "magnetic_order": "none"}, "notes_on_the_results": {"notes": ["The cut breaks 11.4 Y–Y (3.49 to 3.64 Å), 8.5 Y–Se (2.99 to 3.06 Å) and 5.7 Y–Pt (3.05 to 3.75 Å) bonds per nm², for the two new faces together."]}, "run_times": {"this_property": ["The learned potential PET-OMat, first guess at the structure, which DFT may not use (11 atoms): 6 s on 4 vCPUs (Intel Xeon).", "The learned potential PET-OMat, screening and relaxations of candidate slabs, 3 runs (at most 112 atoms): from 26 s (1 face) to 3.0 min (15 faces) on 16 vCPUs, summing to 4.2 min.", "r²SCAN relaxation in a fixed cell, 4 runs (cell with vacuum): from 80 s (22 atoms, 40 k-points, 6 steps) to 5.9 min (44 atoms, 20 k-points, 8 steps) on 16 vCPUs (Intel Xeon), summing to 13 min.", "r²SCAN single point, 8 runs: from 95 s (11 atoms, 756 k-points) to 3.5 min (22 atoms, 378 k-points) on 16 vCPUs (Intel Xeon), summing to 19 min.", "Together these used 9.8 vCPU-hours.", "These runs were for 4 cuts of its faces together."]}}